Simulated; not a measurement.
{"formula": "Ti4Sn2CN", "space_group": "P-3m1", "property": "plasma frequency and Fermi velocity", "method": {"name": "r²SCAN", "program": "The DFT code and BoltzTraP2 26.3.1", "known_error": "In our tests on 28 metals, its plasma frequencies missed the measured ones by 13% in the median and were mostly too high, most of all in the magnets Fe and FeSn, at 1.7 and 2.6 times the measured."}, "notes": ["BoltzTraP2 interpolated the bands from 181 irreducible k-points. The sums over the Fermi surface are at 300 K, without spin–orbit coupling. The plasma frequency is Drude's, unscreened. All electrons are taken to have one mean free path λ, which isn't calculated. Correlations that make electrons heavier are left out."], "structure": {"cell": {"a": 3.16, "c": 13.562}, "sites": [["Ti", "2d", "1/3", "2/3", 0.0822], ["Ti", "2d", "1/3", "2/3", 0.4227], ["Sn", "2d", "1/3", "2/3", 0.7475], ["C", "1a", 0, 0, 0], ["N", "1b", 0, 0, 0.5]], "relaxed_in": "r²SCAN", "starting_structure": "a calculated one, made by putting other elements into a structure from the Materials Project or the Crystallography Open Database and relaxing it with the learned potential PET-OMat"}, "values": {"plasma_frequency_eV": 4.27, "rms_fermi_velocity_1e5_m_per_s": 4.25, "resistivity_times_mean_free_path_1e-16_ohm_m2": 13.2, "lowest_plasma_frequency_eV": 2.19, "highest_plasma_frequency_eV": 4.99, "resistivity_times_mean_free_path_along_best_axis_1e-16_ohm_m2": 9.72, "resistivity_times_mean_free_path_along_worst_axis_1e-16_ohm_m2": 47.4}, "ground_state": {"method": "r²SCAN", "program": "dft", "energy_above_hull_meV_per_atom": 5, "magnetic_order": "none"}, "notes_on_the_results": {"notes": ["The plasma frequency is 4.99 eV in the ab plane and 2.19 along c, with a root mean square of 4.27. On their own k-mesh, these sums have 0.57 states per eV and atom at the Fermi level.", "The resistivity times λ is 9.72 × 10⁻¹⁶ Ω m² in the ab plane and 47.4 along c, with a harmonic mean of 13.2."]}, "run_times": {"this_property": ["r²SCAN single point with band energies, 2 runs (8 atoms, 441 k-points): 15 s (bands at 100 k-points) and 21 s (bands at 181 k-points) on 4 vCPUs (AMD EPYC).", "r²SCAN single point with band energies (8 atoms, 441 k-points, bands at 320 k-points): 12 s on 16 vCPUs (AMD EPYC).", "BoltzTraP2, band interpolation and Boltzmann transport, 2 runs (8 atoms, 8 bands): 5 s (100 irreducible k-points) and 6 s (181 irreducible k-points) on 4 vCPUs (AMD EPYC).", "Together these used 6.3 vCPU-minutes."]}}